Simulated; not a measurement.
{"fragment": "CH3C(CH)N", "formula": "C3H4N", "face": "Mo(110)", "about": "Part of a network of reactions for the thermal atomic layer deposition of Mo on itself. The slab was cut from the crystal at rev-vdW-DF2's lattice (a = 3.149 Å), and is 6.7 Å thick, with its lowest 50% of atoms held. In rev-vdW-DF2's tests of this slab with Cl, CO and an adatom, a finer k-mesh than the energies' moved an energy of adsorption by up to 0.03 eV (1.5%), a wider cell (where the site was the same) by 0.02 eV (0.8%), and more held layers by 0.02 eV (0.9%), where the percentages are of those energies' mean size. ", "method": "Plane-wave PAW DFT. rev-vdW-DF2 made the structures and vibrations, from starts that learned potentials proposed, and r²SCAN+rVV10, optB88-vdW and RPBE are single points on those structures. optB88-vdW is close kin to rev-vdW-DF2, so their agreement shows little, and RPBE has no dispersion, so it binds large fragments too weakly. A star marks what is adsorbed. Each fragment is alone in its cell on a clean face, where a film that grows is crowded and rough. Energies are electronic, with no zero-point energy unless they say so. The slab is Mo64, with its lowest 32 atoms held, in a cell of 1.12 nm² by 25 Å, with a dipole correction. Its k-mesh is 2×2 shifted for structures and 3×3 for energies, which are extrapolated from a Gaussian smearing of 0.2 eV. Each energy had a search for lower electronic states. rev-vdW-DF2's also tested for a magnet, and the other methods have spin only where it found one. Free molecules and solids were relaxed in rev-vdW-DF2 too, in cells and meshes of their own, and each method has one cutoff for them and the slab. Atoms count as bonded within 1.22 times the sum of their covalent radii plus 0.1 Å, and hollows of different stacking aren't told apart. Wavenumbers are with the slab held still, so by the reduced mass the stretch of a bond to one of its atoms is too low, by up to about half where that atom is much the lighter.", "search": "The learned potential PET-MAD relaxed 56 starts, which were made by docking it at random sites. It then tried 32 changes to the lowest. Another learned potential relaxed 96 more starts. DFT relaxed 5 of the proposed structures.", "known_errors": ["Against 9 binding energies of H, O and small molecules on Ru, Rh and Ir, derived from measurements, the mean absolute error was 0.33 eV (29% of the mean size) in rev-vdW-DF2, 0.49 (43%) in r²SCAN+rVV10, 0.33 (29%) in optB88-vdW and 0.29 (25%) in RPBE. In rev-vdW-DF2, all of them were too strong. RPBE's error is mostly that of NH₃ and two alkanes, which it binds too weakly or not at all. In rev-vdW-DF2, 7 differences between them of over 0.2 eV (0.61 on average) were 25% off, and 100% had the right sign. So rev-vdW-DF2 missed our pass mark (0.2 eV and 25%, with differences under 50% off and 85% right in sign). Trends between faces are barely tested. No measured case had a halogen, a precursor or a large ligand, or was on Mo or a compound.", "A random 75 early fragments were searched again, about three times as hard and from another seed. In rev-vdW-DF2 that found a state over 0.1 eV lower (3% of a mean formation energy) in 6 of them, by at most 0.8 eV. The larger ones among them had had about 50 to 65 starts on PET-MAD, where later ones have 112."], "formation_energy_eV": {"reaction": "3 CH4(g) + NH3(g) → CH3C(CH)N* + 5.5 H2(g)", "rev-vdW-DF2": 1.01, "r²SCAN+rVV10": 1.31, "optB88-vdW": 0.99, "RPBE": 2.42, "range": "1.43 eV, 100% of their mean size (0.32 eV without RPBE)", "signs": "agree"}, "in_rev-vdW-DF2": {"bonded": "C to 2 Mo; C to 1 Mo; N to 3 Mo", "bonds_to_the_slab_Å": {"C1–Mo(s)": [2.17, 2.3], "C3–Mo(s)": [2.3], "N8–Mo(s)": [2.06, 2.08, 2.19]}, "own_bonds_Å": {"C1–H2": 1.1, "C1–C3": 1.42, "C3–C4": 1.5, "C4–H5": 1.1, "C4–H6": 1.1, "C4–H7": 1.1, "C3–N8": 1.39}, "bader_charge_e": -1.37, "bader_charges_e": {"C1": -0.52, "H2": 0.02, "C3": 0.3, "C4": 0.03, "H5": 0.02, "H6": 0.03, "H7": 0.02, "N8": -1.26}, "work_function_eV": {"clean": 4.84, "with_it": 4.42}, "d_band_centre_of_the_bonded_atoms_when_clean_eV": -0.21, "largest_move_of_a_slab_atom_Å": 0.15, "wavenumbers_cm-1": "99 142 167 216 295 364 386 503 545 614 780 869 971 1000 1055 1236 1308 1349 1418 1426 2930 2959 2993 3035", "poses_and_their_eV_above_it_on_the_structures_mesh": [["C to 2 Mo; C to 1 Mo; N to 3 Mo", 0.0], ["C to 3 Mo; C to 2 Mo; N to 3 Mo", 0.16], ["C to 3 Mo; C to 1 Mo; N to 3 Mo", 0.2]], "structure_Å": "C1 0.00 0.00 1.79; H2 0.10 -0.85 2.49; C3 -0.94 0.98 2.19; C4 -1.79 0.95 3.44; H5 -2.79 1.35 3.24; H6 -1.32 1.58 4.21; H7 -1.87 -0.07 3.83; N8 -1.08 2.05 1.32; Mo(s) -1.48 0.31 0.06; Mo(s) 1.34 0.24 0.11; Mo(s) -2.48 2.96 0.07; Mo(s) 0.36 2.84 0.06"}, "run_times": ["a search for a fragment's poses with the learned potential PET-MAD (72 atoms): 186 s on 16 vCPUs (AMD EPYC).", "relaxations with a learned potential, and not DFT (72 atoms): 17 s on one shared H100.", "rev-vdW-DF2 relaxation of a slab, 6 runs (64 to 72 atoms): 29 to 216 s each on 16 vCPUs (AMD EPYC).", "rev-vdW-DF2 single point on a slab, with a search for lower electronic states, 3 runs (64 to 72 atoms): 20 to 281 s each on 16 vCPUs (AMD EPYC).", "r²SCAN+rVV10 single point on a slab, with a search for lower electronic states, 2 runs (64 to 72 atoms): 166 s each on 16 vCPUs (AMD EPYC).", "optB88-vdW single point on a slab, with a search for lower electronic states, 2 runs (64 to 72 atoms): 41 to 57 s each on 16 vCPUs (AMD EPYC).", "RPBE single point on a slab, with a search for lower electronic states, 2 runs (64 to 72 atoms): 38 to 45 s each on 16 vCPUs (AMD EPYC).", "rev-vdW-DF2 force constants of an adsorbate by finite differences in the DFT code, 2 runs (72 atoms): 328 to 448 s each on 16 vCPUs (AMD EPYC)."]}